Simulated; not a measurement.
{"formula": "HgCd2O3", "space_group": "R-3m", "property": "point defect", "of": {"defect": "interstitial Cd"}, "method": {"name": "r²SCAN supercell at one k-point, searched from several starting structures in PBEsol, relaxed in VASP, given its energies by single points in our DFT code, corrected for its size, and set against HSE06's band edges", "program": "VASP 6.6.1 for the supercells' structures, with our DFT code for their energies, our DFT code for the band edges and the permittivity, and pydefect 0.10.1 for the correction", "known_error": "This sort of defect wasn't checked systematically, but donors' levels deeper than 0.1 eV were 0.4 eV from measured ones on average, and anion vacancies' 0.6 eV; formation energies were 0.5 eV off for Schottky and Frenkel pairs, nearly all in halides, and a like calculation of neutral oxygen vacancies was 0.8 eV off. All those tests but the oxygen vacancies' had VASP's energies for the supercells, and not our DFT code's. The cells weren't relaxed again in our DFT code, which would usually change the energies only slightly."}, "notes": ["Charges from +2 to 0 were calculated, in a supercell of 54 atoms whose images lie 10.3 Å apart. There, at one mean-value k-point, away from Γ, VASP relaxed six defect structures with PBEsol, and then, with r²SCAN, the best at each charge that the defect held. A relaxation stops, often at its first step in the second functional, once it is predicted to gain under 4 meV more in the first or 8 meV in the second, and that gain is counted. One that runs out of steps may have up to 50 meV left. The size correction (after Kumagai and Oba) uses a static permittivity of 11.8 to 12.6 by axis.", "By these energies the crystal can't form from O₂ at 1000 K and 1 bar (−1.10 eV for O), so, of the growths that its competing phases allow, the one that needs the least of that gas is taken, whether or not it is the best. These energies put the crystal 7 meV per atom above its competing phases of other formulas, which is within the functional's error, so it is taken as level with them, which narrows the chemical potentials' range or fixes them. From its element at 0 K, whatever else that would form, it costs 1.61 eV less.", "Only its likeliest places were calculated, so a lower one may have been missed. Only the nearest neighbours are listed, so longer bonds may be left out.", "The remaining notes are on the crystal's structure and ground state.", "The gap of an oxide of Zn, Cd, In or tetravalent Sn in r²SCAN is often half the real one."], "caution": "Some of these results are doubtful; see the notes after them.", "values": {"host_band_gap_eV": 1.31, "stable_charges": [2, 1, 0], "further_charges_may_be_stable": true, "transition_levels": [{"charges": "+2/+1", "above_valence_band_eV": 1.24, "below_conduction_band_eV": 0.07, "kind": "shallow donor"}, {"charges": "+1/0", "above_valence_band_eV": 1.3, "below_conduction_band_eV": 0.02, "kind": "shallow donor"}], "formation_energy_with_fermi_level_at_valence_band_top_eV": {"+2": 1.0, "+1": 2.24, "0": 3.53}, "formation_energy_with_fermi_level_in_mid_gap_eV": 2.31, "growth_for_these_energies": {"chemical_potentials_from_elements_at_0_K_eV": {"Cd": -1.61}, "in_equilibrium_with": ["the phases into which the crystal would decompose, in its place", "elemental Hg", "solid CdO from the Materials Project", "solid HgCdO₂ from the Materials Project"]}}, "structure": {"cell": {"a": 3.42, "c": 26.827}, "sites": [["Hg", "3a", 0, 0, 0], ["Cd", "6c", 0, 0, 0.2161], ["O", "3b", 0, 0, 0.5], ["O", "6c", 0, 0, 0.0736]], "relaxed_in": "r²SCAN", "starting_structure": "a calculated one from the Alexandria database"}, "ground_state": {"method": "r²SCAN", "program": "our DFT code", "energy_above_hull_meV_per_atom": 7, "magnetic_order": "none"}, "notes_on_the_results": {"notes": ["Aligned by the mean electrostatic potential, HSE06's valence-band top lies 0.66 eV below r²SCAN's, and its conduction-band bottom 0.26 eV above r²SCAN's, whose gap is 0.39 eV with the supercell's settings. These values leave out spin–orbit coupling, which widens the ground state's gap by 0.03 eV. Unless it is said below, a deep level stays put while those edges move, so its depth changes by that edge's shift.", "The formation energies and levels are from single points in our DFT code with r²SCAN, at the same k-point, on the structures that VASP relaxed: the perfect cell's and the defect's at a charge of +2. The elements' energies are our DFT code's too, as the chemical potentials are. The structures, the spins, the orbitals that decide which states count and the band masses are VASP's. So are r²SCAN's own gap and band edges above.", "The level (+2/+1) is shallow: no deeper state of its electron was found by a search that began in PBEsol, and a hydrogen-like model with a calculated band mass of 0.2 free-electron masses binds it by roughly 0.074 eV. The level (+1/0) is shallow: no deeper state of its electron was found by a search that began in PBEsol, and a hydrogen-like model with a calculated band mass of 0.2 free-electron masses binds it by roughly 0.019 eV.", "At a charge of +2, it has 4 O at 2.14 to 2.43 Å.", "No run was made at a negative charge, since the search stops where PBEsol shows no level of the defect's own for more electrons, so such a state isn't ruled out."]}, "run_times": {"this_property": ["Our DFT code, r²SCAN single point, 3 runs: from 15 s (6 atoms, 98 k-points) to 56 s (55 atoms, 1 k-point, charged cell) on 4 vCPUs (Intel Xeon), summing to 1.7 min.", "Our DFT code, HSE06 single point with band energies, 2 runs (6 atoms, 169 k-points): 24 s (bands at 1 k-point) and 40 s (bands at 3 k-points) on 16 vCPUs (AMD EPYC).", "Our DFT code, r²SCAN single point with band energies (6 atoms, 432 k-points, bands at 4 k-points): 6 s on 4 vCPUs (AMD EPYC).", "Our DFT code, r²SCAN DFPT Γ-point phonons, permittivity and Born charges with their ground state (6 atoms, 512 k-points, 1,352-point k-mesh for the density and further k-points of its own for the field's response): 15 min on 4 vCPUs (Intel Xeon Platinum 8488C).", "pydefect, finite-size charge corrections, 5 runs: 2 s each on 4 vCPUs (Intel Xeon), summing to 10 s.", "Its runs, timed or not, include those on the perfect crystal, and any on an element, but not those behind its hull of competing phases."]}}